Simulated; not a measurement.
{"formula": "K4YNp3Se8", "space_group": "R-3m", "property": "relaxed structure and formation energy", "method": {"name": "r²SCAN+rVV10", "program": "dft", "known_error": "On compounds of Pa to Cm in our tests, with or without rVV10, it missed over 50 measured formation enthalpies by 0.07 to 0.08 eV per atom and 147 volumes by 2.2% on average."}, "notes": ["A learned potential took the relaxation's first steps, and DFT finished it. No distortion of lower symmetry was looked for, except any that an order of spins or orbitals brings, so the crystal may be unstable against one.", "The values with spin–orbit coupling rest on a further run, with no atom moved and the spins started along c. All the others leave it out. With Pa to Cm we haven't tested the coupling's effect on the formation energy against measurement, and it can differ much between functionals and between programs.", "The hull is built from a list of measured and predicted phases of these elements, in the same method. Most of those were relaxed by a learned potential and then loosely by DFT, which in a few left the potential's cell as it was.", "In our tests the cohesive energies of 22 transition metals missed by 0.4 eV per atom on average, and a compound carries its elements' errors in proportion.", "In our tests the cohesive energies of Th to Cm missed by up to 1 eV per atom.", "A label such as K1 counts that element's sites, in the structure's order.", "The formation energy is relative to bcc K, hcp Y (ferromagnetic in r²SCAN+rVV10, unlike the real metal; the moments lower that metal by about 40 meV per Y atom), α-Np and trigonal Se.", "Our list of phases has no other structure of this formula, so none was compared.", "A partly filled 5f shell has several states in r²SCAN, and a calculation can end in one that is up to 0.1 eV per atom above the lowest, with another gap and another ranking of the magnetic orders.", "The moments on neptunium are the spins alone, without the orbital moment, which opposes the spin and is usually as large or larger. The real moments on neptunium, and their order, may be quite different, or they may vanish.", "Neptunium has no stable isotope, so this crystal is radioactive.", "Its two gaps alone don't show whether spin–orbit coupling has inverted the bands.", "With spin–orbit coupling a gap in r²SCAN+rVV10 is usually too narrow, unless the bands are inverted, so it needn't be nearer the real one than the gap without.", "r²SCAN+rVV10 can choose the wrong magnetic order, or give one to a crystal that really has none."], "structure": {"cell": {"a": 8.553, "c": 22.655}, "sites": [["K", "3a", 0, 0, 0], ["K", "9e", 0.5, 0, 0], ["Y", "3b", 0, 0, 0.5], ["Np", "9d", 0.5, 0, 0.5], ["Se", "6c", 0, 0, 0.2377], ["Se", "18h", 0.1635, 0.8365, 0.5702]], "relaxed_in": "r²SCAN+rVV10", "before_relaxation": {"source": "a calculated one from the Alexandria database", "space_group": "R-3m", "cell": {"a": 8.522, "c": 22.993}, "sites": [["K", "3a", 0, 0, 0], ["K", "9e", 0.5, 0, 0], ["Y", "3b", 0, 0, 0.5], ["Np", "9d", 0.5, 0, 0.5], ["Se", "6c", 0, 0, 0.2347], ["Se", "18h", 0.1654, 0.8346, 0.5687]]}}, "values": {"formation_energy_eV_per_atom": -1.87, "energy_above_hull_meV_per_atom": 0, "cohesive_energy_eV_per_atom": 4.65, "band_gap_eV": 0.91, "density_g_per_cm3": 5.51, "volume_Å3_per_atom": 29.9, "magnetic_order": "ferromagnetic", "kind_of_order_is_decided_in_this_method": true, "net_moment_μB_per_formula_unit": 12.0, "formation_energy_with_spin_orbit_eV_per_atom": -1.83, "band_gap_with_spin_orbit_eV": 0.4, "dimensions_of_bonding": 3, "is_polar": false, "nearest_neighbours_Å": {"Y–Se": 2.9, "Np–Se": 2.95, "K–Se": 3.28}, "neighbours": {"K1": "6 Se at 3.33 Å [KSe₆ octahedron, angles 82 to 98°]", "K2": "6 Se at 3.28 Å [KSe₆ octahedron, angles 79 to 101°]", "Y": "6 Se at 2.90 Å [YSe₆ octahedron]", "Np": "6 Se (2 at 2.95 and 4 at 2.96 Å) [NpSe₆ octahedron, angles 85 to 95°]", "Se1": "3 Np at 2.95 Å and 3 K at 3.28 Å", "Se2": "1 Y at 2.90 Å, 2 Np at 2.96 Å and 3 K (2 at 3.28 and 1 at 3.33 Å)"}, "lowest_mixture_of_other_formulas": [{"formula": "KNpSe2", "space_group": "R-3m", "share_of_atoms": 0.75, "formation_energy_eV_per_atom": -1.807, "structure_is_from": "Alexandria"}, {"formula": "KYSe2", "space_group": "R-3m", "share_of_atoms": 0.25, "formation_energy_eV_per_atom": -2.06, "structure_is_by_analogy": true}], "energy_above_that_mixture_meV_per_atom": 0}, "notes_on_the_results": {"notes": ["Through its 6 Se, Y shares edges with 6 Np. Through its 6 Se, Np shares edges with 2 Y and 4 Np. That count leaves out K.", "Whether the band gap is direct is left open, since the calculated cell is nearly 4 copies of a smaller one, whose bands it folds together. r²SCAN puts the filled 5f levels of neptunium too high and the empty ones too low, so the real gap may be much wider than r²SCAN's."]}, "run_times": {"relaxation_and_ground_state": ["The learned potential PET-OMat, first guess at the structure, which DFT may not use (16 atoms): 8 s on 4 vCPUs (Intel Xeon).", "r²SCAN+rVV10 single point (16 atoms, 25 k-points, spin-polarised): 6.6 min on 4 vCPUs (Intel Xeon).", "r²SCAN+rVV10 single point, 10 runs (spin-polarised): from 30 s (16 atoms, 50 k-points, light settings) to 14 min (16 atoms, 256 k-points) on 16 vCPUs (Intel Xeon), summing to 40 min.", "r²SCAN+rVV10 single point, 6 runs (spin-polarised): from 36 min (32 atoms, 50 k-points) to 2.8 h (64 atoms, 25 k-points) on 32 vCPUs, summing to 10 h.", "r²SCAN+rVV10 relaxation (16 atoms, 50 k-points, spin-polarised, 6 steps): 6.4 min on 16 vCPUs (Intel Xeon).", "r²SCAN+rVV10 relaxation, 2 runs (spin-polarised, 4 steps): 17 min (32 atoms, 15 k-points) and 59 min (64 atoms, 6 k-points) on 32 vCPUs (Intel Xeon).", "r²SCAN+rVV10 relaxation, with its SCF unconverged, 2 runs (spin-polarised): 8.3 min (32 atoms, 15 k-points) and 18 min (64 atoms, 6 k-points) on 16 vCPUs (Intel Xeon).", "r²SCAN+rVV10 single point, with its SCF unconverged (64 atoms, 64 k-points, spin-polarised): 37 min on 32 vCPUs (Intel Xeon).", "r²SCAN+rVV10 single point, with its SCF unconverged (32 atoms, 128 k-points, spin-polarised): 64 min on 16 vCPUs (Intel Xeon).", "r²SCAN+rVV10 single point, out of memory (64 atoms, 64 k-points, spin-polarised): 3 s on 32 vCPUs (Intel Xeon).", "r²SCAN+rVV10 single point with band energies, 3 runs (16 atoms, spin-polarised): from 4.5 min (3×3×3 k-mesh, bands at 10 k-points) to 18 min (256 k-points, bands at 50 k-points) on 16 vCPUs (Intel Xeon), summing to 36 min.", "r²SCAN+rVV10+SOC single point with band energies, 2 runs (16 atoms, 3×3×3 k-mesh): 22 min (bands at 10 k-points) and 22 min (with a search for the band edges over many further k-points) on 16 vCPUs (Intel Xeon).", "Together these used 438 vCPU-hours."]}}